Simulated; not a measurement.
{"formula": "Sn4SbSeS2", "space_group": "P2/m", "property": "electric field gradients and quadrupole couplings", "method": {"name": "r²SCAN+rVV10", "program": "dft", "known_error": "In our tests on 74 crystals, 83 quadrupole couplings of various elements lay typically 10% from the measured ones, and within 25% four times in five, though small ones can be far off."}, "notes": ["The gradients are for atoms at rest. Vzz is the tensor's principal value of largest size. A coupling is the size of eQVzz/h, for the isotope's tabulated quadrupole moment Q (Stone, IAEA, INDC(NDS)-0833, 2021). A site's number counts its element's sites in the structure's order.", "Spin–orbit coupling is left out, which can move the gradients at and beside Sn and Sb. In our tests it moved some heavy elements' by next to nothing, and Bi's in Bi₂Se₃ by over half."], "caution": "Some of these results are doubtful; see the notes after them.", "values": {"sites": {"Sn1": {"Vzz_1e21_V_per_m2": -11.2, "asymmetry": 0.0}, "Sn2": {"Vzz_1e21_V_per_m2": 11.7, "asymmetry": 0.09}, "Sb": {"Vzz_1e21_V_per_m2": 3.52, "asymmetry": 0.09, "Vzz_axis": "at 45° to its shortest bond (to Sn)", "isotope": "121Sb", "quadrupole_coupling_size_MHz": 46.3, "highest_NQR_line_MHz": 13.9}, "Se": {"Vzz_1e21_V_per_m2": 3.71, "asymmetry": 0.58}, "S1": {"Vzz_1e21_V_per_m2": -2.27, "asymmetry": 0.35, "isotope": "33S", "quadrupole_coupling_size_MHz": 3.81, "highest_NQR_line_MHz": 1.95}, "S2": {"Vzz_1e21_V_per_m2": -2.03, "asymmetry": 0.76, "isotope": "33S", "quadrupole_coupling_size_MHz": 3.4, "highest_NQR_line_MHz": 1.86}}}, "structure": {"cell": {"a": 7.183, "b": 4.189, "c": 7.254, "beta": 110.03}, "sites": [["Sn", "2m", 0.2614, 0, 0.7523], ["Sn", "2n", 0.2623, 0.5, 0.2551], ["Sb", "1a", 0, 0, 0], ["Se", "1f", 0, 0.5, 0.5], ["S", "1e", 0.5, 0.5, 0], ["S", "1g", 0.5, 0, 0.5]], "relaxed_in": "r²SCAN+rVV10", "starting_structure": "a calculated one from the Alexandria database"}, "ground_state": {"method": "r²SCAN+rVV10", "program": "dft", "energy_above_hull_meV_per_atom": 110, "magnetic_order": "none"}, "notes_on_the_results": {"notes": ["At Sb, a coarser mesh of k-points changes the gradient by 12%.", "By Löwdin's projections, Sb's p orbital along the axis of Vzz holds 1.16 electrons, and the two across it 1.19 each on average. These counts move charge from anions to cations, so they compare only between sites with like neighbours, and to about 0.03 electron. In our tests an imbalance of under 0.2 electron followed the gradient poorly.", "At Sn1, Sn2, Se, S1 and S2, a coarser mesh of k-points may change the gradient by up to a quarter, or by 0.04 × 10²¹ V/m² where it is small."]}, "run_times": {"this_property": ["r²SCAN+rVV10 single point with electric field gradients, 2 runs (8 atoms): 18 s (972 k-points) and 36 s (1,920 k-points) on 16 vCPUs.", "r²SCAN+rVV10 single point (8 atoms, 420 k-points): 17 s on 16 vCPUs (Intel Xeon).", "Together these used 19 vCPU-minutes."]}}